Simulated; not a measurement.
{"formula": "Y2Mg3Ni2", "space_group": "C2/m", "property": "optical response and colour of a metal", "method": {"name": "r²SCAN", "program": "dft", "known_error": "In our tests on 21 metals, its reflectance near 633 nm missed the measured one by 4 percentage points in the median, but by 19 to 28 in copper, TiN and AuAl₂, and in an earlier test by 38 in VN."}, "notes": ["The spectrum is that of independent particles, without local fields or spin–orbit coupling. The free electrons' damping isn't calculated, but taken as 0.1 eV. The transitions between bands are smeared by 0.1 eV, and their lifetimes, which would smooth peaks and dips, are left out.", "A reflectance is a flat surface's at normal incidence, and the colour is that of its mirror reflection in daylight. They and ε are means over polarisations. The film is free-standing and has that mean ε, and the sunlight is AM1.5G. The sphere is far smaller than the wavelength, and a value for a range is a mean over photon energy. The dip is the lowest clear local minimum from 390 to 750 nm, and its place is only rough.", "The lowest plasmon is taken as the first energy at which ε₁ rises through zero with an ε₂ under 2, or under 5 if that zero is sharp. The strongest peak of energy loss can lie far higher. Over 8 eV ε₁ often grazes zero, so the plasmon can be many eV wide, and another zero could have counted. Its energy hasn't been tested against measurement."], "caution": "The crystal's structure or ground state is in some doubt; see the notes after the results.", "structure": {"cell": {"a": 10.213, "b": 3.882, "c": 7.429, "beta": 97.22}, "sites": [["Y", "4i", 0.376, 0, 0.6347], ["Mg", "2a", 0, 0, 0], ["Mg", "4i", 0.3155, 0, 0.1466], ["Ni", "4i", 0.0809, 0, 0.6372]], "relaxed_in": "r²SCAN", "starting_structure": "a calculated one from the Alexandria database"}, "values": {"unscreened_plasma_energy_of_free_electrons_eV": 3.99, "least_unscreened_plasma_energy_over_polarisations_eV": 3.36, "polarisation_of_plasmon_and_onset": "in the direction in which the crystal conducts best", "lowest_plasmon_eV": 12.18, "interband_onset_eV": null, "reflectance_percent": {"450 nm": 58, "550 nm": 53, "633 nm": 60, "650 nm": 61}, "permittivity_at_633_nm": {"ε1": -7.0, "ε2": 14}, "dip_in_reflectance": {"wavelength_nm": 550, "reflectance_percent": 53}, "interband_ε2": {"0.5 eV": 94, "0.75 eV": 56, "1 eV": 36, "1.25 eV": 24, "1.5 eV": 20, "2 eV": 13, "3 eV": 8.9, "5 eV": 4.2}, "plasmonic_quality_−ε1/ε2_at_633_nm": 0.52, "colour_CIELAB": {"L*": 79, "a*": 4, "b*": -2, "C*": 5}, "sunlight_absorbed_by_an_opaque_piece_percent": 35, "daylight_through_a_10_nm_film_percent": 30, "width_of_hyperbolic_range_eV": 0.0, "absorption_of_a_small_sphere_in_water_um2_per_um3": {"400 to 700 nm": 21, "700 to 1350 nm": 5.4}, "mean_interband_ε2_from_800_to_2500_nm": 41}, "ground_state": {"method": "r²SCAN", "program": "dft", "energy_above_hull_meV_per_atom": 19, "magnetic_order": "none"}, "notes_on_the_results": {"notes": ["The free electrons' plasma energy is 3.99 eV (4.3 along b, 4.2 perpendicular to the ab plane and 3.4 along a). The plasmon is given for light polarised in the direction in which the crystal conducts best. With the transitions between bands, the lowest plasmon lies at 12.18 eV, where that polarisation's ε₁ rises through zero and ε₂, with the free electrons' part, is 0.52.", "For light polarised in the direction in which the crystal conducts best, the ε₂ of the transitions between bands is already over 1 at 0.3 eV, the lowest energy that is looked at, so no onset is given. A clear window, in which it stays under 1 just above the plasmon, is looked for only where the plasmon lies under 5 eV.", "At 633 nm, depending on the polarisation, the reflectance runs from 55 to 63%, a contrast of 8 points.", "The absorption of a small sphere of it in water has no strong, clear peak between 0.5 and 5 eV, but rises to 119 μm² per μm³ by 5 eV. The sphere's plasmon needs ε₁ near −3.5 and a small ε₂.", "The remaining notes are on the crystal's structure and ground state.", "Another structure of this formula, one built by analogy with a form of Tb₂Mg₃Ni₂, in space group Cmmm, lies 19 meV per atom below the crystal."]}, "run_times": {"this_property": ["r²SCAN single point with independent-particle optics (7 atoms, 432 k-points, 216-point k-mesh for the optics, 109 bands, k·p interpolation between the k-points): 2.3 min on 4 vCPUs (AMD EPYC)."]}}